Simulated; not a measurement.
{"formula": "Y4Mg", "space_group": "R-3m", "property": "relaxed structure and formation energy", "method": {"name": "r²SCAN", "program": "dft", "known_error": "On alloys and other crystals with few anions or none in our tests, it missed measured formation enthalpies by 0.05 eV per atom and volumes by 1.5% on average. Its competing phases and elements may have used any of our builds. Put on one zero, their energies agreed within 0.13 meV per atom in nine of ten, but about one magnetic run in fifty ended in another state."}, "notes": ["A learned potential took the relaxation's first steps, and DFT finished it. No distortion of lower symmetry was looked for, except any that an order of spins or orbitals brings, so the crystal may be unstable against one.", "The hull is built from a list of measured and predicted phases of these elements, in the same method. Most of those were relaxed by a learned potential and then loosely by DFT, which in a few left the potential's cell as it was.", "In our tests the cohesive energies of 22 transition metals missed by 0.4 eV per atom on average, and a compound carries its elements' errors in proportion.", "The states at the Fermi level are averaged over about 0.1 eV.", "A label such as Y1 counts that element's sites, in the structure's order.", "The formation energy is relative to hcp Y (ferromagnetic in r²SCAN, unlike the real metal; the moments lower that metal by about 40 meV per Y atom) and hcp Mg.", "r²SCAN can give a metal moments that are too large, or that the real one lacks, and can choose the wrong order."], "caution": "Some of these results are doubtful; see the notes after them.", "values": {"formation_energy_eV_per_atom": 0.029, "energy_above_hull_meV_per_atom": 74, "cohesive_energy_eV_per_atom": 3.61, "band_gap_eV": 0.0, "states_at_fermi_level_per_eV_per_atom": 0.79, "unenhanced_sommerfeld_coefficient_mJ_per_K2_per_mol_of_atoms": 1.85, "density_g_per_cm3": 3.98, "volume_Å3_per_atom": 31.73, "magnetic_order": "ferromagnetic", "kind_of_order_is_decided_in_this_method": false, "net_moment_μB_per_formula_unit": 1.18, "dimensions_of_bonding": 3, "is_polar": false, "nearest_neighbours_Å": {"Y–Mg": 3.39, "Y–Y": 3.58}, "neighbours": {"Y1": "12 Y (3 at 3.58 and 9 at 3.60 Å) [cuboctahedron]", "Y2": "3 Mg at 3.39 Å and 9 Y (3 at 3.58 and 6 at 3.60 Å) [anticuboctahedron]", "Mg": "6 Y at 3.39 Å and 6 Mg at 3.60 Å [cuboctahedron]"}, "lowest_mixture_of_other_formulas": [{"formula": "Y", "share_of_atoms": 0.6}, {"formula": "YMg", "space_group": "Pm-3m", "share_of_atoms": 0.4, "formation_energy_eV_per_atom": -0.112, "structure_is_from": "the Materials Project"}], "energy_above_that_mixture_meV_per_atom": 74}, "structure": {"cell": {"a": 3.599, "c": 42.424}, "sites": [["Y", "6c", 0, 0, 0.132], ["Y", "6c", 0, 0, 0.3964], ["Mg", "3a", 0, 0, 0]], "relaxed_in": "r²SCAN", "before_relaxation": {"source": "a calculated one from the Alexandria database", "space_group": "R-3m", "cell": {"a": 3.582, "c": 41.964}, "sites": [["Y", "6c", 0, 0, 0.1317], ["Y", "6c", 0, 0, 0.396], ["Mg", "3a", 0, 0, 0]]}}, "notes_on_the_results": {"notes": ["Another structure of this formula, one built by analogy with a form of La₄Mg, in space group I4/mmm, lies 47 meV per atom below the crystal. That structure has a formation energy of −0.017 eV per atom and 31.2 Å³ per atom, and is listed with 5 atoms in its primitive cell. On its own mesh of k-points, that structure's gap is zero in r²SCAN.", "The magnetic order is undecided, since the lowest states are too close to rank with confidence."]}, "run_times": {"relaxation_and_ground_state": ["The learned potential PET-MAD, first guess at the structure, which DFT may not use (5 atoms): 12 s on 4 vCPUs (AMD EPYC).", "r²SCAN single point, 11 runs: from 9 s (5 atoms, 289 k-points, light settings) to 2.5 min (10 atoms, 169 k-points, spin-polarised, light settings) on 4 vCPUs (Intel Xeon), summing to 8.1 min.", "r²SCAN single point, 7 runs (spin-polarised): from 12 s (10 atoms, 196 k-points, light settings) to 4.7 min (20 atoms, 400 k-points, light settings) on 16 vCPUs, summing to 7.0 min.", "r²SCAN relaxation (5 atoms, 256 k-points, spin-polarised, 4 steps): 12 s on 16 vCPUs (Intel Xeon).", "r²SCAN single point with band energies (5 atoms, 722 k-points, bands at 160 k-points, spin-polarised): 17 s on 16 vCPUs (Intel Xeon).", "Together these used 2.5 vCPU-hours."]}}